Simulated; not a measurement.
{"formula": "BaCO3", "space_group": "Pmmn", "property": "point defect", "of": {"defect": "interstitial O"}, "method": {"name": "HSE06 supercell at one k-point, with the atoms held where r²SCAN left them after a search in PBEsol, and corrected for its size", "program": "VASP 6.6.1, with our DFT code for the band gap and the permittivities, and pydefect 0.10.1 for the correction"}, "notes": ["Charges from 0 to −2 were calculated, in a supercell of 80 atoms whose images lie 10.8 Å apart. There, at one mean-value k-point, away from Γ, VASP relaxed nine defect structures with PBEsol, and then, with r²SCAN, the best at each charge that the defect held. A relaxation stops, often at its first step in the second functional, once it is predicted to gain under 4 meV more in the first or 8 meV in the second, and that gain is counted. One that runs out of steps may have up to 50 meV left. The size correction (after Kumagai and Oba) uses a static permittivity of 10.7 to 15.8 by axis.", "Each charge's spin was chosen at a k-point that splits degenerate levels, and in PBEsol unless another came close there, so a higher one may be the true one. Only its likeliest places were calculated, so a lower one may have been missed. Only the nearest neighbours are listed, so longer bonds may be left out.", "The remaining notes are on the crystal's structure and ground state.", "The gap in r²SCAN is typically 20 to 30% too narrow, by our tests."], "caution": "Some of these results are doubtful; see the notes after them.", "values": {"host_band_gap_eV": 6.47, "stable_charges": [0, -1, -2], "further_charges_may_be_stable": true, "transition_levels": [{"charges": "0/-1", "above_valence_band_eV": 2.22, "below_conduction_band_eV": 4.25}, {"charges": "-1/-2", "above_valence_band_eV": 2.23, "below_conduction_band_eV": 4.24}]}, "structure": {"origin_choice": 2, "cell": {"a": 5.188, "b": 5.539, "c": 4.627}, "sites": [["Ba", "2a", 0.25, 0.25, 0.1226], ["C", "2b", 0.25, 0.75, 0.4952], ["O", "2b", 0.25, 0.75, 0.216], ["O", "4e", 0.25, 0.5486, 0.6342]], "relaxed_in": "r²SCAN", "starting_structure": "a calculated one from the Materials Cloud three-dimensional crystals database, as copied in the data set Massive Atomic Diversity"}, "ground_state": {"method": "r²SCAN", "program": "our DFT code", "energy_above_hull_meV_per_atom": 47, "magnetic_order": "none"}, "notes_on_the_results": {"notes": ["VASP then ran HSE06 on three of the defect's structures and on the perfect cell, with the atoms held. Those are the states that were stable in r²SCAN or might become so, and the hybrid hasn't tested any other charge. The valence-band top is the perfect cell's highest level, moved by r²SCAN's step from its k-point to the true top, and the gap of 6.5 eV is HSE06's by our DFT code.", "As the Fermi level rises through the gap, the defect's charge goes from 0 to −1, then −2. (0/−1) lies 2.22 eV above the valence-band top and 4.25 eV below the conduction-band bottom. (−1/−2) lies 2.23 eV above the valence-band top and 4.24 eV below the conduction-band bottom. No positive state was found to be stable in the gap.", "Counting from the valence-band top, the study from r²SCAN's energies, in the same gap, has (0/−1) at 2.06 eV; (−1/−2) at 2.32 eV.", "At a charge of −2, it has 1 C at 1.37 Å, and one O atom has moved 1.2 Å away from it. At a charge of −1, with one unpaired electron and 94% of the atoms' spin on two O, it has 1 C at 1.41 Å, and one O atom has moved 1.0 Å away from it. At a charge of 0, it has 1 O at 1.46 Å.", "At a charge of 0, HSE06 leaves a force of 0.8 eV/Å, net of any in the perfect cell, on an atom, so that state might gain up to some tenths of an eV by relaxing.", "No run was made at a positive charge, since the search stops where PBEsol shows no level of the defect's own for more holes, so such a state isn't ruled out.", "The charge −1 is stable by only 0.01 eV, which is within this method's error, so it may not be stable at all. HSE06 often makes so wide a gap too narrow, by a few tenths of an eV or, in the widest, by over 2 eV, so levels may lie further from one edge or both than is given, and one just inside the true gap may be missed.", "The remaining notes are on the crystal's structure and ground state.", "The crystal lies 47 meV per atom above another structure of this formula, a measured one (COD 9013804) in space group Pnma."], "on_the_method": {"known_error": "This sort of defect wasn't checked systematically, but donors' levels deeper than 0.1 eV were 0.3 eV from measured ones on average, and anion vacancies' 0.5 eV."}}, "run_times": {"this_property": ["Our DFT code, r²SCAN single point (10 atoms, 72 k-points): 6 s on 4 vCPUs (AMD EPYC).", "Our DFT code, HSE06 single point with band energies (10 atoms, 36 k-points, bands at 4 k-points): 25 s on 16 vCPUs (AMD EPYC).", "Our DFT code, r²SCAN single point with band energies (10 atoms, 192 k-points, bands at 4 k-points): 10 s on 4 vCPUs (AMD EPYC).", "Our DFT code, r²SCAN DFPT Γ-point phonons, permittivity and Born charges with their ground state (10 atoms, 72 k-points, further k-points of its own for the field's response): 20 s on 16 vCPUs (AMD EPYC).", "pydefect, finite-size charge corrections, 9 runs: 2 to 3 s each on 4 vCPUs (AMD EPYC), summing to 23 s.", "Its runs, timed or not, include those on the perfect crystal, and the semilocal search for the defect's structures."]}}